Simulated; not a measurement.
{"formula": "InTe", "space_group": "C2/m", "property": "one free layer's structure and bands, and the energy to peel it off the crystal", "method": {"name": "r²SCAN+rVV10, with HSE06 for the gap that is marked so", "program": "dft", "known_error": "In our tests its exfoliation energies lay within the wide scatter of measurements for three crystals and 35% under the one measurement for a fourth, the gaps of 11 monolayers were on average a fifth narrower than tunnelling spectra give on a substrate (which itself narrows them), and the ionisation energies of three dichalcogenides were within 0.15 eV of the usual values on a substrate, so that with the narrow gaps their affinities came out 0.4 to 0.6 eV too large, while wide-gap BN's ionisation energy was 1.5 eV too small. Those tests were all without HSE06."}, "notes": ["Energies are for each Å² that the layer has in the crystal.", "Here k is in the reciprocal vectors of the layer's cell.", "The layer's other figures leave out spin–orbit coupling.", "The shortest contact between the crystal's layers is Te–Te.", "The layer was relaxed with about 14 Å of vacuum between its images, keeping its symmetry, and wasn't tested for distortions or unstable vibrations. Its cell is converged to about 0.3% by its stress, with any steps made between relaxations in fixed cells.", "The space group and the ground state are the bulk crystal's, as are the sizes of the errors in the later notes, though their warnings about the method hold for the layer too."], "caution": "Some of these results are doubtful; see the notes after them.", "values": {"exfoliation_energy_meV_per_Å2": 18.0, "exfoliation_energy_meV_per_atom": 121, "exfoliation_energy_without_relaxing_the_layer_meV_per_Å2": 24.5, "layer_band_gap_eV": 1.54, "layer_gap_is_direct": false, "layer_least_direct_gap_eV": 2.0, "layer_valence_top_at": "a point near k = (0.06, 0.47)", "layer_conduction_bottom_at": "a point near k = (0, 0.17)", "layer_band_gap_hse06_eV": 1.86, "layer_band_gap_with_spin_orbit_eV": 1.45, "layer_ionisation_energy_eV": 5.25, "layer_electron_affinity_eV": 3.71, "layer_magnetic_order": "none", "layer_thickness_between_outermost_nuclei_Å": 3.75, "layer_strain_when_freed_percent": {"least": -7.6, "greatest": -2.7}, "layer_spacing_in_the_crystal_Å": 4.79, "shortest_contact_between_layers_Å": 3.62}, "structure": {"free_layer": {"layer_group_in_its_standard_setting": "c2/m11", "cell": {"a": 4.299, "b": 6.026, "gamma": 110.9}, "columns": ["element", "x", "y", "height_Å"], "atoms": [["In", 0.3806, 0.7612, -0.336], ["In", 0.6194, 0.2388, 0.336], ["Te", 0.7854, 0.5708, -1.875], ["Te", 0.2146, 0.4292, 1.875]], "relaxed_in": "r²SCAN+rVV10"}, "bulk_crystal": {"cell": {"a": 12.181, "b": 4.417, "c": 5.07, "beta": 109.17}, "sites": [["In", "4i", 0.1097, 0, 0.4605], ["Te", "4i", 0.3431, 0, 0.8542]], "relaxed_in": "r²SCAN+rVV10", "starting_structure": "a calculated one from the Alexandria database"}}, "ground_state": {"method": "r²SCAN+rVV10", "program": "dft", "energy_above_hull_meV_per_atom": 31, "magnetic_order": "none"}, "notes_on_the_results": {"notes": ["Where the edges lie is less sure than the gap, since other valleys may come close.", "In HSE06, by the DFT code, at the same positions and without spin–orbit coupling, the layer's gap is 1.86 eV, indirect by 0.48 eV. The crystal's gap in HSE06 is 0.65 eV.", "In the DFT code's r²SCAN+rVV10, the layer's gap is 1.45 eV with spin–orbit coupling and 1.54 eV without.", "The remaining notes are on the crystal's structure and ground state.", "The crystal lies 31 meV per atom above another structure of this formula, one built by analogy with a form of InSe, in space group R3m.", "In r²SCAN+rVV10, a gap as narrow as this crystal's is often half the real one, or less."]}, "run_times": {"this_property": ["r²SCAN+rVV10 single point, 8 runs (4 atoms): from 7 s (15 k-points, cell with vacuum) to 29 s (392 k-points) on 4 vCPUs (Intel Xeon), summing to 2.2 min.", "r²SCAN+rVV10 single point (4 atoms, 392 k-points): 7 s on 16 vCPUs (Intel Xeon).", "r²SCAN+rVV10 relaxation in a fixed cell, 4 runs (4 atoms, 49 k-points, cell with vacuum): from 4 s to 10 s (both of those: 5 steps) on 16 vCPUs, summing to 29 s.", "r²SCAN+rVV10 relaxation in a fixed cell, 4 runs (4 atoms, 49 k-points, cell with vacuum): from 15 s to 21 s (both of those: 4 steps) on 4 vCPUs (Intel Xeon), summing to 72 s.", "r²SCAN+rVV10 single point with band energies, 6 runs (4 atoms, cell with vacuum): from 16 s (36 k-points, bands at 34 k-points) to 28 s (36 k-points, bands at 48 k-points) on 4 vCPUs (Intel Xeon), summing to 2.0 min.", "HSE06 single point with band energies, 2 runs (4 atoms): 13 s (120 k-points, bands at 7 k-points) and 14 s (24 k-points, bands at 5 k-points, cell with vacuum) on 16 vCPUs.", "r²SCAN+rVV10+SOC single point with band energies (4 atoms, 15 k-points, bands at 13 k-points, cell with vacuum): 8 s on 16 vCPUs (Intel Xeon).", "Together these used 41 vCPU-minutes."]}}